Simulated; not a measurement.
{"formula": "BeIn2S4", "space_group": "I-42m", "property": "band gap", "method": {"name": "HSE06, without phonons or spin–orbit coupling, but for the values that name the coupling", "program": "dft", "known_error": "In our tests on 150 semiconductors to which it gave 1 to 4 eV, HSE06 missed the measured gap by 0.3 eV on average, and was up to about 1 eV too narrow in ionic ones."}, "structure": {"cell": {"a": 5.63, "c": 10.083}, "sites": [["Be", "2a", 0, 0, 0], ["In", "4d", 0, 0.5, 0.25], ["S", "8i", 0.2306, 0.2306, 0.1046]], "relaxed_in": "r²SCAN", "starting_structure": "a calculated one, made by putting other elements into a structure from the Materials Project or the Crystallography Open Database and relaxing it with the learned potential PET-OMat"}, "values": {"band_gap_eV": 2.75, "gap_type": "direct", "valence_top_at": "Γ", "conduction_bottom_at": "Γ", "least_direct_gap_eV": 2.75, "band_gap_with_spin_orbit_eV": 2.74}, "ground_state": {"method": "r²SCAN", "program": "dft", "energy_above_hull_meV_per_atom": 19, "band_gap_eV": 2.18, "magnetic_order": "none"}, "notes_on_the_results": {"notes": ["The gap with spin–orbit coupling is HSE06's, less the 0.01 eV that the coupling takes from the gap in r²SCAN on this structure."]}, "run_times": {"this_property": ["HSE06 single point with band energies (7 atoms, 75 k-points, bands at 5 k-points): 8 s on 16 vCPUs (Intel Xeon 6975P-C).", "r²SCAN+SOC single point with band energies (7 atoms, 75 k-points, with a search for the band edges over many further k-points): 23 s on 16 vCPUs (Intel Xeon).", "Together these used 8.3 vCPU-minutes.", "Of these, the runs added for a study of the band edges with spin–orbit coupling (methods run: r²SCAN+SOC) used 6.1 vCPU-minutes.", "A calculation may also rest on runs that weren't added for it."]}}